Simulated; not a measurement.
{"formula": "Ni2Zn", "space_group": "C2/m", "property": "magnetocrystalline anisotropy and orbital moments", "method": {"name": "r²SCAN with spin–orbit coupling, in the projected form, by second variation, summed by tetrahedra, without the spins' canting", "program": "dft", "known_error": "On 20 ferromagnetic metals in our tests, given their measured structures and orders, it had the measured easy direction for 16 and the anisotropy constant within a factor of two for 10, but another order can reverse its sign. r²SCAN has no unique form for spins that can tilt. On 60 random magnets with small cells, in the DFT code but with smearing, older PAW data and coarser k-meshes, the spin–orbit part in its multicollinear form, which we trust less, differed from the projected form's by a median of 21%, and had the other sign for 6."}, "notes": ["The anisotropy field is 2K/M, the magnetic hardness is √(K/μ₀M²), and the bound on the energy product is for a coercivity as large as that field.", "The anisotropy is for 0 K, and includes the dipolar energy. We haven't tested the orbital moments against measurements.", "An element's sites are numbered as they come in the structure.", "The remaining notes are on the crystal's structure and ground state.", "r²SCAN can give a metal moments that are too large, or that the real one lacks, and can choose the wrong order."], "values": {"anisotropy_constant_MJ_per_m3": 0.37, "anisotropy_energy_meV_per_magnetic_atom": 0.051, "easy_axis": "a", "hard_axis": "b", "direction_is_clear_of_the_k_point_error": true, "anisotropy_field_T": 4.1, "magnetic_hardness_parameter": 3.05, "bound_on_the_energy_product_kJ_per_m3": 10, "spin_magnetisation_T": 0.22, "orbital_moments_μB": {"spins along a": {"Ni1": 0.054, "Ni2": 0.012, "Ni3": 0.022}, "spins along [0.16 0 1]": {"Ni1": 0.055, "Ni2": 0.012, "Ni3": 0.021}}}, "structure": {"cell": {"a": 7.654, "b": 3.633, "c": 4.986, "beta": 104.32}, "sites": [["Ni", "2a", 0, 0, 0], ["Ni", "2c", 0, 0, 0.5], ["Ni", "4i", 0.3305, 0, 0.1623], ["Zn", "4i", 0.3384, 0, 0.6734]], "relaxed_in": "r²SCAN", "starting_structure": "a calculated one from the Alexandria database"}, "ground_state": {"method": "r²SCAN", "program": "dft", "energy_above_hull_meV_per_atom": 24, "magnetic_order": "ferromagnetic"}, "notes_on_the_results": {"notes": ["Spin–orbit coupling is added to the collinear state by second variation. In r²SCAN the spin moments within atomic spheres are Ni1 0.60, Ni2 0.22, Ni3 0.34 μB.", "The easiest direction is a. Spins along [0.16 0 1] cost 0.051 meV per magnetic atom more, and along b, the hardest, 0.072. The barrier between the first two is K = 0.365 MJ/m³, to within about 0.033 from the k-points and how they are summed.", "In meV per magnetic atom, the energy along [0.16 0 1] less that along a is made of +0.056 from spin–orbit coupling in second variation with smearing, −0.006 from removing the smearing and +0.001 from the dipolar fields between the atoms (without a sample's shape). Half the change in each element's spin–orbit energy is Ni +0.057, Zn −0.001. That splits what two elements cause together equally between them, and would add up to the first part if second order were exact.", "Orbital moments are means over a site's atoms, projected on orthogonalised (Löwdin) atomic orbitals, in second variation, and positive where parallel to the atom's spin.", "The dipolar part is summed over the spin density of the run without spin–orbit coupling. It leaves out each atom's field on itself, taking an atom to be all the points that lie nearest to it.", "In its projected form, r²SCAN sees the spin density only along the direction that is being tested, so a tilt of the spins away from that direction has no exchange field. Symmetry lets the spins cant when they lie along some of these directions. The projected form leaves out the energy of that canting, which can exceed the whole anisotropy, and reverse its sign.", "The finest k-mesh has 4,608 points. The directions' energies are summed on it by tetrahedra, which have no smearing but converge more slowly with the k-mesh. The density, the spin and orbital moments and the elements' shares have a Gaussian smearing of 0.1 eV. The PAW data and the cutoff, of 528 eV, are the defaults of the DFT code."]}, "run_times": {"this_property": ["r²SCAN single point (6 atoms, 576 k-points, spin-polarised): 33 s on 4 vCPUs (Intel Xeon).", "NumPy and SciPy, dipolar sum over the spin density: 3 s on 4 vCPUs (Intel Xeon).", "r²SCAN single point with force-theorem magnetic anisotropy, continued from the converged state (6 atoms, 576 k-points, 4,608-point k-mesh for the non-self-consistent bands, spin-polarised): 5.2 min on 4 vCPUs (Intel Xeon).", "Together these used 23 vCPU-minutes."]}}